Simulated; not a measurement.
{"material": "amorphous Ca₀.₉Al₀.₁O₁.₀₅ on GaN", "family": "amorphous insulators on GaN and silicon carbide", "design": {"channel": "GaN", "host": "Ca", "guest": "Al", "share": 0.1, "nitrogen": 0}, "what": "one periodic stack of amorphous Ca₀.₉Al₀.₁O₁.₀₅ and GaN(0001), with two interfaces", "formula": "Al6Ca52Ga120H18N120O70", "method": "Quenched from the melt with the learned potential PET-MAD, and partly relaxed in r²SCAN with the channel's inner planes held. The barriers use this stack's line-up, HSE06 edges for the channel, and dielectric-dependent PBE0 edges for the vibrating glass. The channel is two mirrored halves, whose backs are capped with hydrogen and face each other across a gap.", "check_against_measurements": {"summary": "Barriers for holes were compared with 18 photoemission values from three groups, mostly of simple oxides on GaN. A change of insulator within one group's values was 0.63 eV off, against 1.03 eV for predicting no change, but among the metal oxides alone it was hardly better than predicting no change. Barriers for electrons failed the same check (1.6 eV off, no better than no change), and oxynitrides, the interface's own dipole and the other properties are unchecked.", "properties": {"barrier for holes": {"bar": "missed, with an error in a change of 0.63 eV, where 0.5 was allowed and predicting no change gives 1.03", "least_change_taken_as_resolved": "0.65 eV"}}, "failed": {"barrier for electrons": "an error in a change of 1.63 eV, against a bar of 0.50 and 1.60 for predicting no change"}}, "known_limit": "Against 12 measured cases on GaN and SiC, ten of this method's conduction edges were within about 0.8 eV, as often high as low. MgO's was about 3 eV too low, and that of an oxide of Al and Ti 1.5 eV too high. So a change in the barrier for electrons between insulators was no better than predicting none.", "caveats": ["By our own rule, a cell is partly crystallised if its cations' strongest Bragg peak is over half a perfect crystal's. Glassy ones have 0.15 to 0.4 of it, and some lie between.", "The hybrid's gaps of these glasses can miss those of real films by about 2 eV either way. Silica's is 9.9 eV against a measured 8.9 (Afanas'ev and Stesmans, 2000), and MgO's barriers on GaN are 2.3 eV for holes and 0.1 for electrons, against a measured 1.2 and 2.8 (Supardan and colleagues, 2019)."], "quench_ps": 13.8, "partly_crystallised": false, "strongest_bragg_peak_of_the_cations": 0.275, "barriers_ev": {"electrons": 0.951, "holes": 1.193}, "r2scan_gap_at_one_k_point_ev": 1.445, "largest_force_left_ev_angstrom": 0.417, "structure_from_learned_potential": {"lattice_angstrom": [[9.567, 5.524, 0.0], [-9.567, 5.524, 0.0], [0.0, 0.0, 54.929]], "sites_fractional": [["Ga", 0.0094, 0.5035, 0.5136], ["Ga", 0.176, 0.8416, 0.5134], ["Ga", 0.008, 0.01, 0.514], ["Ga", 0.1675, 0.3326, 0.5038], ["Ga", 0.3363, 0.6742, 0.5019], ["Ga", 0.346, 0.1654, 0.5098], ["Ga", 0.4856, 0.4912, 0.5102], ["Ga", 0.6718, 0.825, 0.5111], ["Ga", 0.5082, 0.9992, 0.5124], ["Ga", 0.6669, 0.3376, 0.5117], ["Ga", 0.8436, 0.6674, 0.5135], ["Ga", 0.8323, 0.169, 0.5129], ["N", 0.1673, 0.6708, 0.499], ["N", 0.3416, 0.9963, 0.4987], ["N", 0.1744, 0.1686, 0.4991], ["N", 0.3299, 0.5033, 0.4965], ["N", 0.5092, 0.8341, 0.4983], ["N", 0.502, 0.3366, 0.4978], ["N", 0.6671, 0.656, 0.5001], ["N", 0.8358, 0.0011, 0.5008], ["N", 0.6675, 0.169, 0.4997], ["N", 0.8437, 0.5026, 0.5002], ["N", 0.0063, 0.8408, 0.5012], ["N", 0.0018, 0.3353, 0.4992], ["Ga", 0.1628, 0.667, 0.463], ["Ga", 0.3343, 0.9984, 0.4638], ["Ga", 0.1671, 0.1637, 0.463], ["Ga", 0.3346, 0.4999, 0.461], ["Ga", 0.5045, 0.8372, 0.4625], ["Ga", 0.5009, 0.3335, 0.4632], ["Ga", 0.6677, 0.6649, 0.4643], ["Ga", 0.8345, 0.0009, 0.4647], ["Ga", 0.6664, 0.1673, 0.4643], ["Ga", 0.8342, 0.5006, 0.4646], ["Ga", 0.0005, 0.8343, 0.465], ["Ga", 0.9974, 0.3338, 0.4632], ["N", 0.0, 0.5, 0.4519], ["N", 0.1667, 0.8333, 0.4519], ["N", 0.0, 0.0, 0.4519], ["N", 0.1667, 0.3333, 0.4519], ["N", 0.3333, 0.6667, 0.4519], ["N", 0.3333, 0.1667, 0.4519], ["N", 0.5, 0.5, 0.4519], ["N", 0.6667, 0.8333, 0.4519], ["N", 0.5, 0.0, 0.4519], ["N", 0.6667, 0.3333, 0.4519], ["N", 0.8333, 0.6667, 0.4519], ["N", 0.8333, 0.1667, 0.4519], ["Ga", 0.0, 0.5, 0.4162], ["Ga", 0.1667, 0.8333, 0.4162], ["Ga", 0.0, 0.0, 0.4162], ["Ga", 0.1667, 0.3333, 0.4162], ["Ga", 0.3333, 0.6667, 0.4162], ["Ga", 0.3333, 0.1667, 0.4162], ["Ga", 0.5, 0.5, 0.4162], ["Ga", 0.6667, 0.8333, 0.4162], ["Ga", 0.5, 0.0, 0.4162], ["Ga", 0.6667, 0.3333, 0.4162], ["Ga", 0.8333, 0.6667, 0.4162], ["Ga", 0.8333, 0.1667, 0.4162], ["N", 0.1667, 0.6667, 0.4046], ["N", 0.3333, 1.0, 0.4046], ["N", 0.1667, 0.1667, 0.4046], ["N", 0.3333, 0.5, 0.4046], ["N", 0.5, 0.8333, 0.4046], ["N", 0.5, 0.3333, 0.4046], ["N", 0.6667, 0.6667, 0.4046], ["N", 0.8333, 1.0, 0.4046], ["N", 0.6667, 0.1667, 0.4046], ["N", 0.8333, 0.5, 0.4046], ["N", 0.0, 0.8333, 0.4046], ["N", 1.0, 0.3333, 0.4046], ["Ga", 0.1667, 0.6667, 0.369], ["Ga", 0.3333, 1.0, 0.369], ["Ga", 0.1667, 0.1667, 0.369], ["Ga", 0.3333, 0.5, 0.369], ["Ga", 0.5, 0.8333, 0.369], ["Ga", 0.5, 0.3333, 0.369], ["Ga", 0.6667, 0.6667, 0.369], ["Ga", 0.8333, 1.0, 0.369], ["Ga", 0.6667, 0.1667, 0.369], ["Ga", 0.8333, 0.5, 0.369], ["Ga", 0.0, 0.8333, 0.369], ["Ga", 1.0, 0.3333, 0.369], ["N", 0.0, 0.5, 0.3573], ["N", 0.1667, 0.8333, 0.3573], ["N", 0.0, 0.0, 0.3573], ["N", 0.1667, 0.3333, 0.3573], ["N", 0.3333, 0.6667, 0.3573], ["N", 0.3333, 0.1667, 0.3573], ["N", 0.5, 0.5, 0.3573], ["N", 0.6667, 0.8333, 0.3573], ["N", 0.5, 0.0, 0.3573], ["N", 0.6667, 0.3333, 0.3573], ["N", 0.8333, 0.6667, 0.3573], ["N", 0.8333, 0.1667, 0.3573], ["Ga", 0.0, 0.5, 0.3217], ["Ga", 0.1667, 0.8333, 0.3217], ["Ga", 0.0, 0.0, 0.3217], ["Ga", 0.1667, 0.3333, 0.3217], ["Ga", 0.3333, 0.6667, 0.3217], ["Ga", 0.3333, 0.1667, 0.3217], ["Ga", 0.5, 0.5, 0.3217], ["Ga", 0.6667, 0.8333, 0.3217], ["Ga", 0.5, 0.0, 0.3217], ["Ga", 0.6667, 0.3333, 0.3217], ["Ga", 0.8333, 0.6667, 0.3217], ["Ga", 0.8333, 0.1667, 0.3217], ["N", 0.1667, 0.6667, 0.31], ["N", 0.3333, 1.0, 0.31], ["N", 0.1667, 0.1667, 0.31], ["N", 0.3333, 0.5, 0.31], ["N", 0.5, 0.8333, 0.31], ["N", 0.5, 0.3333, 0.31], ["N", 0.6667, 0.6667, 0.31], ["N", 0.8333, 1.0, 0.31], ["N", 0.6667, 0.1667, 0.31], ["N", 0.8333, 0.5, 0.31], ["N", 0.0, 0.8333, 0.31], ["N", 1.0, 0.3333, 0.31], ["H", 0.3333, 1.0, 0.2914], ["H", 0.1667, 0.1667, 0.2914], ["H", 0.3333, 0.5, 0.2914], ["H", 0.5, 0.8333, 0.2914], ["H", 0.6667, 0.6667, 0.2914], ["H", 0.6667, 0.1667, 0.2914], ["H", 0.8333, 0.5, 0.2914], ["H", 0.0, 0.8333, 0.2914], ["H", 1.0, 0.3333, 0.2914], ["Ga", 0.9978, 0.5007, 0.0072], ["Ga", 0.1691, 0.8318, 0.9973], ["Ga", 0.9999, 0.9989, 0.9997], ["Ga", 0.1684, 0.3364, 0.001], ["Ga", 0.3292, 0.6606, 0.9977], ["Ga", 0.3316, 0.1608, 0.0042], ["Ga", 0.4996, 0.4936, 0.9981], ["Ga", 0.651, 0.8221, 0.9996], ["Ga", 0.5002, 0.0072, 0.9994], ["Ga", 0.6694, 0.3347, 0.9968], ["Ga", 0.8348, 0.6808, 0.9993], ["Ga", 0.8365, 0.1643, 0.997], ["N", 0.1668, 0.6654, 0.0119], ["N", 0.3304, 0.9927, 0.0127], ["N", 0.1629, 0.1672, 0.0128], ["N", 0.3367, 0.5005, 0.0113], ["N", 0.49, 0.8331, 0.0113], ["N", 0.5039, 0.3304, 0.0116], ["N", 0.661, 0.6615, 0.0118], ["N", 0.8284, 0.9946, 0.01], ["N", 0.6743, 0.1718, 0.0103], ["N", 0.8312, 0.5055, 0.0103], ["N", 0.0066, 0.8373, 0.0115], ["N", 0.9977, 0.3317, 0.0115], ["Ga", 0.1699, 0.6696, 0.0476], ["Ga", 0.333, 0.9976, 0.0476], ["Ga", 0.1654, 0.1661, 0.0478], ["Ga", 0.335, 0.5012, 0.0468], ["Ga", 0.4984, 0.8334, 0.0466], ["Ga", 0.5016, 0.3343, 0.047], ["Ga", 0.6654, 0.6659, 0.0469], ["Ga", 0.8323, 0.9989, 0.0463], ["Ga", 0.6679, 0.1676, 0.0462], ["Ga", 0.83, 0.5006, 0.0473], ["Ga", 0.0019, 0.8343, 0.0468], ["Ga", 0.9993, 0.3305, 0.0478], ["N", 0.0, 0.5, 0.0589], ["N", 0.1667, 0.8333, 0.0589], ["N", 0.0, 0.0, 0.0589], ["N", 0.1667, 0.3333, 0.0589], ["N", 0.3333, 0.6667, 0.0589], ["N", 0.3333, 0.1667, 0.0589], ["N", 0.5, 0.5, 0.0589], ["N", 0.6667, 0.8333, 0.0589], ["N", 0.5, 0.0, 0.0589], ["N", 0.6667, 0.3333, 0.0589], ["N", 0.8333, 0.6667, 0.0589], ["N", 0.8333, 0.1667, 0.0589], ["Ga", 0.0, 0.5, 0.0946], ["Ga", 0.1667, 0.8333, 0.0946], ["Ga", 0.0, 0.0, 0.0946], ["Ga", 0.1667, 0.3333, 0.0946], ["Ga", 0.3333, 0.6667, 0.0946], ["Ga", 0.3333, 0.1667, 0.0946], ["Ga", 0.5, 0.5, 0.0946], ["Ga", 0.6667, 0.8333, 0.0946], ["Ga", 0.5, 0.0, 0.0946], ["Ga", 0.6667, 0.3333, 0.0946], ["Ga", 0.8333, 0.6667, 0.0946], ["Ga", 0.8333, 0.1667, 0.0946], ["N", 0.1667, 0.6667, 0.1062], ["N", 0.3333, 1.0, 0.1062], ["N", 0.1667, 0.1667, 0.1062], ["N", 0.3333, 0.5, 0.1062], ["N", 0.5, 0.8333, 0.1062], ["N", 0.5, 0.3333, 0.1062], ["N", 0.6667, 0.6667, 0.1062], ["N", 0.8333, 1.0, 0.1062], ["N", 0.6667, 0.1667, 0.1062], ["N", 0.8333, 0.5, 0.1062], ["N", 0.0, 0.8333, 0.1062], ["N", 1.0, 0.3333, 0.1062], ["Ga", 0.1667, 0.6667, 0.1418], ["Ga", 0.3333, 1.0, 0.1418], ["Ga", 0.1667, 0.1667, 0.1418], ["Ga", 0.3333, 0.5, 0.1418], ["Ga", 0.5, 0.8333, 0.1418], ["Ga", 0.5, 0.3333, 0.1418], ["Ga", 0.6667, 0.6667, 0.1418], ["Ga", 0.8333, 1.0, 0.1418], ["Ga", 0.6667, 0.1667, 0.1418], ["Ga", 0.8333, 0.5, 0.1418], ["Ga", 0.0, 0.8333, 0.1418], ["Ga", 1.0, 0.3333, 0.1418], ["N", 0.0, 0.5, 0.1535], ["N", 0.1667, 0.8333, 0.1535], ["N", 0.0, 0.0, 0.1535], ["N", 0.1667, 0.3333, 0.1535], ["N", 0.3333, 0.6667, 0.1535], ["N", 0.3333, 0.1667, 0.1535], ["N", 0.5, 0.5, 0.1535], ["N", 0.6667, 0.8333, 0.1535], ["N", 0.5, 0.0, 0.1535], ["N", 0.6667, 0.3333, 0.1535], ["N", 0.8333, 0.6667, 0.1535], ["N", 0.8333, 0.1667, 0.1535], ["Ga", 0.0, 0.5, 0.1891], ["Ga", 0.1667, 0.8333, 0.1891], ["Ga", 0.0, 0.0, 0.1891], ["Ga", 0.1667, 0.3333, 0.1891], ["Ga", 0.3333, 0.6667, 0.1891], ["Ga", 0.3333, 0.1667, 0.1891], ["Ga", 0.5, 0.5, 0.1891], ["Ga", 0.6667, 0.8333, 0.1891], ["Ga", 0.5, 0.0, 0.1891], ["Ga", 0.6667, 0.3333, 0.1891], ["Ga", 0.8333, 0.6667, 0.1891], ["Ga", 0.8333, 0.1667, 0.1891], ["N", 0.1667, 0.6667, 0.2008], ["N", 0.3333, 1.0, 0.2008], ["N", 0.1667, 0.1667, 0.2008], ["N", 0.3333, 0.5, 0.2008], ["N", 0.5, 0.8333, 0.2008], ["N", 0.5, 0.3333, 0.2008], ["N", 0.6667, 0.6667, 0.2008], ["N", 0.8333, 1.0, 0.2008], ["N", 0.6667, 0.1667, 0.2008], ["N", 0.8333, 0.5, 0.2008], ["N", 0.0, 0.8333, 0.2008], ["N", 1.0, 0.3333, 0.2008], ["H", 0.3333, 1.0, 0.2194], ["H", 0.1667, 0.1667, 0.2194], ["H", 0.3333, 0.5, 0.2194], ["H", 0.5, 0.8333, 0.2194], ["H", 0.6667, 0.6667, 0.2194], ["H", 0.6667, 0.1667, 0.2194], ["H", 0.8333, 0.5, 0.2194], ["H", 0.0, 0.8333, 0.2194], ["H", 1.0, 0.3333, 0.2194], ["O", 0.8749, 0.4245, 0.6051], ["O", 0.5185, 0.5546, 0.8057], ["O", 0.0216, 0.0264, 0.9652], ["Ca", 0.5047, 0.2639, 0.6139], ["O", 0.0963, 0.437, 0.8406], ["O", 0.1534, 0.6122, 0.7927], ["Ca", 0.6432, 0.6935, 0.771], ["Ca", 0.0193, 0.8433, 0.9422], ["O", 0.6554, 0.7836, 0.5438], ["Ca", 0.3015, 0.5569, 0.8203], ["Ca", 0.5089, 0.5067, 0.8729], ["O", 0.0752, 0.3441, 0.7414], ["Al", 0.7567, 0.4482, 0.761], ["O", 0.4522, 0.7445, 0.58], ["Ca", 0.054, 0.7014, 0.5707], ["O", 0.1263, 0.0345, 0.6429], ["Ca", 0.8091, 0.1417, 0.7476], ["O", 0.5897, 0.5846, 0.9107], ["Ca", 0.8005, 0.8692, 0.7157], ["O", 0.1592, 0.7954, 0.9646], ["Ca", 0.9751, 0.3953, 0.8068], ["O", 0.9305, 0.6273, 0.9244], ["O", 0.739, 0.9634, 0.5811], ["Al", 0.1849, 0.1743, 0.96], ["O", 0.8464, 0.2113, 0.5445], ["O", 0.222, 0.7171, 0.6043], ["O", 0.8592, 0.8684, 0.9137], ["Ca", 0.709, 0.563, 0.9447], ["O", 0.504, 0.0422, 0.9665], ["Ca", 0.849, 0.7105, 0.6765], ["O", 0.2927, 0.6287, 0.9647], ["Ca", 0.0931, 0.4749, 0.6131], ["Ca", 0.1054, 0.1659, 0.7207], ["O", 0.5301, 0.9655, 0.5447], ["O", 0.312, 0.2815, 0.696], ["Ca", 0.2724, 0.5526, 0.5605], ["Ca", 0.3462, 0.4903, 0.9415], ["Ca", 0.2662, 0.2396, 0.5624], ["O", 0.6026, 0.4629, 0.7572], ["O", 0.4035, 0.4612, 0.5414], ["Ca", 0.8351, 0.6785, 0.8936], ["Ca", 0.957, 0.449, 0.723], ["O", 0.8379, 0.7362, 0.9679], ["Ca", 0.1765, 0.5108, 0.8765], ["Ca", 0.911, 0.9253, 0.6315], ["O", 0.369, 0.1576, 0.5416], ["O", 0.4689, 0.9939, 0.6082], ["O", 0.138, 0.4587, 0.9181], ["Ca", 0.7133, 0.0409, 0.6172], ["O", 0.4546, 0.6292, 0.7447], ["Ca", 0.4274, 0.7539, 0.715], ["O", 0.5927, 0.271, 0.6516], ["Ca", 0.5774, 0.7384, 0.6669], ["O", 0.0514, 0.5218, 0.5467], ["Ca", 0.5143, 0.0292, 0.6606], ["Ca", 0.831, 0.3737, 0.5637], ["O", 0.5161, 0.7938, 0.6296], ["Ca", 0.846, 0.3626, 0.6561], ["Ca", 0.2083, 0.0417, 0.6785], ["Ca", 0.1823, 0.2184, 0.6187], ["Ca", 0.5362, 0.4193, 0.6672], ["O", 0.9109, 0.5977, 0.7477], ["Ca", 0.9981, 0.6797, 0.785], ["O", 0.362, 0.6125, 0.6829], ["Al", 0.7774, 0.0384, 0.6804], ["O", 0.6961, 0.6278, 0.644], ["Ca", 0.4629, 0.2589, 0.9481], ["O", 0.6639, 0.371, 0.5436], ["Ca", 0.4472, 0.8428, 0.9498], ["Ca", 0.8742, 0.8631, 0.5678], ["Ca", 0.6471, 0.8116, 0.8993], ["Ca", 0.2376, 0.5716, 0.7584], ["Ca", 0.0828, 0.585, 0.9451], ["O", 0.8086, 0.4676, 0.7929], ["O", 0.7578, 0.1321, 0.6565], ["O", 0.9469, 0.1183, 0.6133], ["O", 0.7714, 0.9148, 0.7532], ["Ca", 0.5094, 0.5841, 0.6166], ["O", 0.0823, 0.4514, 0.6526], ["Ca", 0.037, 0.2486, 0.9316], ["O", 0.86, 0.1686, 0.963], ["O", 0.2048, 0.8427, 0.5458], ["Ca", 0.2104, 0.9219, 0.6214], ["O", 0.3021, 0.1323, 0.9717], ["Al", 0.409, 0.8094, 0.607], ["O", 0.1399, 0.1444, 0.761], ["O", 0.63, 0.9607, 0.9231], ["Ca", 0.4892, 0.4822, 0.7227], ["O", 0.7628, 0.3133, 0.7449], ["O", 0.9368, 0.1951, 0.7841], ["O", 0.6851, 0.3513, 0.9626], ["O", 0.8129, 0.9074, 0.6692], ["O", 0.8814, 0.1135, 0.7066], ["O", 0.8595, 0.6778, 0.5473], ["O", 0.0284, 0.9228, 0.706], ["O", 0.2006, 0.6756, 0.7222], ["Ca", 0.7258, 0.5912, 0.8192], ["Ca", 0.0522, 0.7505, 0.7211], ["Ca", 0.6231, 0.5345, 0.557], ["O", 0.6011, 0.7999, 0.9677], ["Ca", 0.3813, 0.0153, 0.5667], ["O", 0.9629, 0.7964, 0.6008], ["O", 0.1684, 0.3206, 0.9677], ["O", 0.7204, 0.6026, 0.8593], ["O", 0.3909, 0.6072, 0.8642], ["O", 0.654, 0.6296, 0.6975], ["Ca", 0.1818, 0.6604, 0.6743], ["Al", 0.5944, 0.8738, 0.5621], ["Al", 0.0995, 0.2745, 0.7693], ["Ca", 0.9543, 0.1685, 0.5734], ["Ca", 0.8058, 0.5803, 0.6141], ["O", 0.6015, 0.4793, 0.5952], ["O", 0.9455, 0.5751, 0.6867], ["O", 0.1784, 0.3697, 0.585], ["O", 0.28, 0.8974, 0.6631], ["O", 0.4945, 0.4601, 0.9651], ["Ca", 0.9357, 0.9852, 0.7818], ["O", 0.2333, 0.4058, 0.7861], ["O", 0.5992, 0.9265, 0.6905], ["Ca", 0.7955, 0.9286, 0.9495], ["O", 0.8591, 0.771, 0.7947], ["Ca", 0.4139, 0.3745, 0.7828], ["Ca", 0.6871, 0.1611, 0.9443], ["Ca", 0.2384, 0.4006, 0.67], ["O", 0.2981, 0.1315, 0.5955], ["O", 0.0299, 0.0565, 0.5469], ["O", 0.3752, 0.3937, 0.6389], ["O", 0.2425, 0.2321, 0.9303]]}, "structure_after_r2scan": {"lattice_angstrom": [[9.567, 5.524, 0.0], [-9.567, 5.524, 0.0], [0.0, 0.0, 54.929]], "sites_fractional": [["Ga", 0.0064, 0.5043, 0.5137], ["Ga", 0.1718, 0.8408, 0.5132], ["Ga", 0.0051, 0.0103, 0.5142], ["Ga", 0.1671, 0.3336, 0.5043], ["Ga", 0.3349, 0.6742, 0.5021], ["Ga", 0.3432, 0.166, 0.5102], ["Ga", 0.4822, 0.4918, 0.5101], ["Ga", 0.6685, 0.8259, 0.5114], ["Ga", 0.5064, 0.9994, 0.5125], ["Ga", 0.6641, 0.3379, 0.5121], ["Ga", 0.8399, 0.6677, 0.5136], ["Ga", 0.8305, 0.1703, 0.5133], ["N", 0.1658, 0.6709, 0.4992], ["N", 0.3396, 0.997, 0.499], ["N", 0.1719, 0.1685, 0.4993], ["N", 0.3284, 0.5038, 0.4961], ["N", 0.5073, 0.835, 0.4984], ["N", 0.4997, 0.3371, 0.4981], ["N", 0.6642, 0.6569, 0.5003], ["N", 0.8334, 0.0017, 0.501], ["N", 0.6656, 0.1698, 0.4999], ["N", 0.8406, 0.503, 0.5004], ["N", 0.0028, 0.8407, 0.5011], ["N", 0.0006, 0.3359, 0.4996], ["Ga", 0.1626, 0.6671, 0.4632], ["Ga", 0.3343, 0.9988, 0.464], ["Ga", 0.167, 0.164, 0.4632], ["Ga", 0.3343, 0.4999, 0.461], ["Ga", 0.5043, 0.8373, 0.4626], ["Ga", 0.5008, 0.3336, 0.4634], ["Ga", 0.6674, 0.665, 0.4644], ["Ga", 0.8342, 0.001, 0.4648], ["Ga", 0.6662, 0.1675, 0.4645], ["Ga", 0.8338, 0.5007, 0.4647], ["Ga", 0.9999, 0.8343, 0.465], ["Ga", 0.9974, 0.3338, 0.4635], ["N", 0.0, 0.5, 0.4519], ["N", 0.1667, 0.8333, 0.4519], ["N", 0.0, 0.0, 0.4519], ["N", 0.1667, 0.3333, 0.4519], ["N", 0.3333, 0.6667, 0.4519], ["N", 0.3333, 0.1667, 0.4519], ["N", 0.5, 0.5, 0.4519], ["N", 0.6667, 0.8333, 0.4519], ["N", 0.5, 0.0, 0.4519], ["N", 0.6667, 0.3333, 0.4519], ["N", 0.8333, 0.6667, 0.4519], ["N", 0.8333, 0.1667, 0.4519], ["Ga", 0.0, 0.5, 0.4162], ["Ga", 0.1667, 0.8333, 0.4162], ["Ga", 0.0, 0.0, 0.4162], ["Ga", 0.1667, 0.3333, 0.4162], ["Ga", 0.3333, 0.6667, 0.4162], ["Ga", 0.3333, 0.1667, 0.4162], ["Ga", 0.5, 0.5, 0.4162], ["Ga", 0.6667, 0.8333, 0.4162], ["Ga", 0.5, 0.0, 0.4162], ["Ga", 0.6667, 0.3333, 0.4162], ["Ga", 0.8333, 0.6667, 0.4162], ["Ga", 0.8333, 0.1667, 0.4162], ["N", 0.1667, 0.6667, 0.4046], ["N", 0.3333, 1.0, 0.4046], ["N", 0.1667, 0.1667, 0.4046], ["N", 0.3333, 0.5, 0.4046], ["N", 0.5, 0.8333, 0.4046], ["N", 0.5, 0.3333, 0.4046], ["N", 0.6667, 0.6667, 0.4046], ["N", 0.8333, 1.0, 0.4046], ["N", 0.6667, 0.1667, 0.4046], ["N", 0.8333, 0.5, 0.4046], ["N", 0.0, 0.8333, 0.4046], ["N", 1.0, 0.3333, 0.4046], ["Ga", 0.1667, 0.6667, 0.369], ["Ga", 0.3333, 1.0, 0.369], ["Ga", 0.1667, 0.1667, 0.369], ["Ga", 0.3333, 0.5, 0.369], ["Ga", 0.5, 0.8333, 0.369], ["Ga", 0.5, 0.3333, 0.369], ["Ga", 0.6667, 0.6667, 0.369], ["Ga", 0.8333, 1.0, 0.369], ["Ga", 0.6667, 0.1667, 0.369], ["Ga", 0.8333, 0.5, 0.369], ["Ga", 0.0, 0.8333, 0.369], ["Ga", 1.0, 0.3333, 0.369], ["N", 0.0, 0.5, 0.3573], ["N", 0.1667, 0.8333, 0.3573], ["N", 0.0, 0.0, 0.3573], ["N", 0.1667, 0.3333, 0.3573], ["N", 0.3333, 0.6667, 0.3573], ["N", 0.3333, 0.1667, 0.3573], ["N", 0.5, 0.5, 0.3573], ["N", 0.6667, 0.8333, 0.3573], ["N", 0.5, 0.0, 0.3573], ["N", 0.6667, 0.3333, 0.3573], ["N", 0.8333, 0.6667, 0.3573], ["N", 0.8333, 0.1667, 0.3573], ["Ga", 0.0, 0.5, 0.3217], ["Ga", 0.1667, 0.8333, 0.3217], ["Ga", 0.0, 0.0, 0.3217], ["Ga", 0.1667, 0.3333, 0.3217], ["Ga", 0.3333, 0.6667, 0.3217], ["Ga", 0.3333, 0.1667, 0.3217], ["Ga", 0.5, 0.5, 0.3217], ["Ga", 0.6667, 0.8333, 0.3217], ["Ga", 0.5, 0.0, 0.3217], ["Ga", 0.6667, 0.3333, 0.3217], ["Ga", 0.8333, 0.6667, 0.3217], ["Ga", 0.8333, 0.1667, 0.3217], ["N", 0.1667, 0.6667, 0.31], ["N", 0.3333, 1.0, 0.31], ["N", 0.1667, 0.1667, 0.31], ["N", 0.3333, 0.5, 0.31], ["N", 0.5, 0.8333, 0.31], ["N", 0.5, 0.3333, 0.31], ["N", 0.6667, 0.6667, 0.31], ["N", 0.8333, 1.0, 0.31], ["N", 0.6667, 0.1667, 0.31], ["N", 0.8333, 0.5, 0.31], ["N", 0.0, 0.8333, 0.31], ["N", 1.0, 0.3333, 0.31], ["H", 0.3333, 1.0, 0.2914], ["H", 0.1667, 0.1667, 0.2914], ["H", 0.3333, 0.5, 0.2914], ["H", 0.5, 0.8333, 0.2914], ["H", 0.6667, 0.6667, 0.2914], ["H", 0.6667, 0.1667, 0.2914], ["H", 0.8333, 0.5, 0.2914], ["H", 0.0, 0.8333, 0.2914], ["H", 1.0, 0.3333, 0.2914], ["Ga", 0.9965, 0.5005, 0.0075], ["Ga", 0.1667, 0.8329, 0.9975], ["Ga", 0.9982, 0.9984, 0.9988], ["Ga", 0.167, 0.3356, 0.0009], ["Ga", 0.3277, 0.6619, 0.9983], ["Ga", 0.3332, 0.1633, 0.0017], ["Ga", 0.4969, 0.4956, 0.9983], ["Ga", 0.6505, 0.8221, 0.9992], ["Ga", 0.4988, 0.004, 0.9998], ["Ga", 0.6639, 0.3341, 0.9967], ["Ga", 0.8347, 0.6818, 0.0001], ["Ga", 0.8332, 0.1649, 0.9971], ["N", 0.1651, 0.6667, 0.012], ["N", 0.3297, 0.9957, 0.012], ["N", 0.1633, 0.1661, 0.0119], ["N", 0.3336, 0.5006, 0.0115], ["N", 0.4901, 0.8319, 0.0117], ["N", 0.5011, 0.3319, 0.0115], ["N", 0.6601, 0.6625, 0.012], ["N", 0.8277, 0.9953, 0.0097], ["N", 0.6716, 0.1723, 0.0104], ["N", 0.8295, 0.5048, 0.0102], ["N", 0.006, 0.8393, 0.0119], ["N", 0.9966, 0.3315, 0.0115], ["Ga", 0.1698, 0.67, 0.0476], ["Ga", 0.3327, 0.9988, 0.047], ["Ga", 0.1659, 0.1657, 0.0471], ["Ga", 0.3346, 0.501, 0.0468], ["Ga", 0.4986, 0.8333, 0.0467], ["Ga", 0.5006, 0.3338, 0.0467], ["Ga", 0.6648, 0.666, 0.0469], ["Ga", 0.8323, 0.9988, 0.046], ["Ga", 0.6675, 0.1678, 0.0462], ["Ga", 0.8293, 0.5004, 0.0472], ["Ga", 0.002, 0.8351, 0.0469], ["Ga", 0.9992, 0.3303, 0.0477], ["N", 0.0, 0.5, 0.0589], ["N", 0.1667, 0.8333, 0.0589], ["N", 0.0, 0.0, 0.0589], ["N", 0.1667, 0.3333, 0.0589], ["N", 0.3333, 0.6667, 0.0589], ["N", 0.3333, 0.1667, 0.0589], ["N", 0.5, 0.5, 0.0589], ["N", 0.6667, 0.8333, 0.0589], ["N", 0.5, 0.0, 0.0589], ["N", 0.6667, 0.3333, 0.0589], ["N", 0.8333, 0.6667, 0.0589], ["N", 0.8333, 0.1667, 0.0589], ["Ga", 0.0, 0.5, 0.0946], ["Ga", 0.1667, 0.8333, 0.0946], ["Ga", 0.0, 0.0, 0.0946], ["Ga", 0.1667, 0.3333, 0.0946], ["Ga", 0.3333, 0.6667, 0.0946], ["Ga", 0.3333, 0.1667, 0.0946], ["Ga", 0.5, 0.5, 0.0946], ["Ga", 0.6667, 0.8333, 0.0946], ["Ga", 0.5, 0.0, 0.0946], ["Ga", 0.6667, 0.3333, 0.0946], ["Ga", 0.8333, 0.6667, 0.0946], ["Ga", 0.8333, 0.1667, 0.0946], ["N", 0.1667, 0.6667, 0.1062], ["N", 0.3333, 1.0, 0.1062], ["N", 0.1667, 0.1667, 0.1062], ["N", 0.3333, 0.5, 0.1062], ["N", 0.5, 0.8333, 0.1062], ["N", 0.5, 0.3333, 0.1062], ["N", 0.6667, 0.6667, 0.1062], ["N", 0.8333, 1.0, 0.1062], ["N", 0.6667, 0.1667, 0.1062], ["N", 0.8333, 0.5, 0.1062], ["N", 0.0, 0.8333, 0.1062], ["N", 1.0, 0.3333, 0.1062], ["Ga", 0.1667, 0.6667, 0.1418], ["Ga", 0.3333, 1.0, 0.1418], ["Ga", 0.1667, 0.1667, 0.1418], ["Ga", 0.3333, 0.5, 0.1418], ["Ga", 0.5, 0.8333, 0.1418], ["Ga", 0.5, 0.3333, 0.1418], ["Ga", 0.6667, 0.6667, 0.1418], ["Ga", 0.8333, 1.0, 0.1418], ["Ga", 0.6667, 0.1667, 0.1418], ["Ga", 0.8333, 0.5, 0.1418], ["Ga", 0.0, 0.8333, 0.1418], ["Ga", 1.0, 0.3333, 0.1418], ["N", 0.0, 0.5, 0.1535], ["N", 0.1667, 0.8333, 0.1535], ["N", 0.0, 0.0, 0.1535], ["N", 0.1667, 0.3333, 0.1535], ["N", 0.3333, 0.6667, 0.1535], ["N", 0.3333, 0.1667, 0.1535], ["N", 0.5, 0.5, 0.1535], ["N", 0.6667, 0.8333, 0.1535], ["N", 0.5, 0.0, 0.1535], ["N", 0.6667, 0.3333, 0.1535], ["N", 0.8333, 0.6667, 0.1535], ["N", 0.8333, 0.1667, 0.1535], ["Ga", 0.0, 0.5, 0.1891], ["Ga", 0.1667, 0.8333, 0.1891], ["Ga", 0.0, 0.0, 0.1891], ["Ga", 0.1667, 0.3333, 0.1891], ["Ga", 0.3333, 0.6667, 0.1891], ["Ga", 0.3333, 0.1667, 0.1891], ["Ga", 0.5, 0.5, 0.1891], ["Ga", 0.6667, 0.8333, 0.1891], ["Ga", 0.5, 0.0, 0.1891], ["Ga", 0.6667, 0.3333, 0.1891], ["Ga", 0.8333, 0.6667, 0.1891], ["Ga", 0.8333, 0.1667, 0.1891], ["N", 0.1667, 0.6667, 0.2008], ["N", 0.3333, 1.0, 0.2008], ["N", 0.1667, 0.1667, 0.2008], ["N", 0.3333, 0.5, 0.2008], ["N", 0.5, 0.8333, 0.2008], ["N", 0.5, 0.3333, 0.2008], ["N", 0.6667, 0.6667, 0.2008], ["N", 0.8333, 1.0, 0.2008], ["N", 0.6667, 0.1667, 0.2008], ["N", 0.8333, 0.5, 0.2008], ["N", 0.0, 0.8333, 0.2008], ["N", 1.0, 0.3333, 0.2008], ["H", 0.3333, 1.0, 0.2194], ["H", 0.1667, 0.1667, 0.2194], ["H", 0.3333, 0.5, 0.2194], ["H", 0.5, 0.8333, 0.2194], ["H", 0.6667, 0.6667, 0.2194], ["H", 0.6667, 0.1667, 0.2194], ["H", 0.8333, 0.5, 0.2194], ["H", 0.0, 0.8333, 0.2194], ["H", 1.0, 0.3333, 0.2194], ["O", 0.8554, 0.4301, 0.6065], ["O", 0.4818, 0.5908, 0.8048], ["O", 0.0206, 0.0277, 0.9641], ["Ca", 0.507, 0.2556, 0.6097], ["O", 0.1106, 0.4984, 0.8432], ["O", 0.1321, 0.6522, 0.7934], ["Ca", 0.6163, 0.7121, 0.771], ["Ca", 0.0095, 0.8386, 0.9414], ["O", 0.6481, 0.786, 0.5442], ["Ca", 0.2802, 0.6027, 0.8166], ["Ca", 0.474, 0.4883, 0.8782], ["O", 0.0297, 0.3622, 0.7425], ["Al", 0.7312, 0.4672, 0.763], ["O", 0.4427, 0.747, 0.5807], ["Ca", 0.0428, 0.7036, 0.5714], ["O", 0.1091, 0.0483, 0.6432], ["Ca", 0.7729, 0.1604, 0.7478], ["O", 0.5665, 0.4851, 0.913], ["Ca", 0.7813, 0.8932, 0.7166], ["O", 0.1508, 0.7998, 0.9648], ["Ca", 0.9661, 0.4295, 0.8095], ["O", 0.929, 0.6255, 0.9244], ["O", 0.7307, 0.9609, 0.5824], ["Al", 0.1829, 0.1764, 0.9583], ["O", 0.8386, 0.211, 0.5451], ["O", 0.2105, 0.7283, 0.6037], ["O", 0.8084, 0.8172, 0.9148], ["Ca", 0.7081, 0.5687, 0.9467], ["O", 0.5034, 0.0273, 0.9671], ["Ca", 0.8128, 0.7182, 0.678], ["O", 0.2887, 0.6336, 0.9654], ["Ca", 0.0786, 0.48, 0.6148], ["Ca", 0.0787, 0.1855, 0.7217], ["O", 0.5208, 0.9643, 0.5451], ["O", 0.2895, 0.297, 0.6957], ["Ca", 0.2633, 0.5552, 0.5609], ["Ca", 0.3327, 0.4944, 0.9419], ["Ca", 0.257, 0.2419, 0.5627], ["O", 0.5803, 0.4856, 0.7592], ["O", 0.3955, 0.4627, 0.5412], ["Ca", 0.7943, 0.6344, 0.8947], ["Ca", 0.9145, 0.4632, 0.7227], ["O", 0.8417, 0.7429, 0.9691], ["Ca", 0.1842, 0.5527, 0.8813], ["Ca", 0.8962, 0.9449, 0.6318], ["O", 0.3632, 0.1618, 0.5422], ["O", 0.4652, 0.0065, 0.6055], ["O", 0.1295, 0.4681, 0.9196], ["Ca", 0.6967, 0.0488, 0.6175], ["O", 0.4033, 0.6068, 0.7477], ["Ca", 0.4102, 0.7581, 0.7167], ["O", 0.5614, 0.2731, 0.6492], ["Ca", 0.5495, 0.7479, 0.6675], ["O", 0.0432, 0.5242, 0.547], ["Ca", 0.4897, 0.0362, 0.6617], ["Ca", 0.8261, 0.376, 0.5643], ["O", 0.4999, 0.8075, 0.6299], ["Ca", 0.8181, 0.3665, 0.6537], ["Ca", 0.183, 0.0544, 0.6796], ["Ca", 0.1753, 0.2334, 0.619], ["Ca", 0.492, 0.4122, 0.6644], ["O", 0.8891, 0.6155, 0.7495], ["Ca", 0.9655, 0.7045, 0.7871], ["O", 0.3349, 0.6298, 0.6839], ["Al", 0.753, 0.0498, 0.6805], ["O", 0.6642, 0.6257, 0.6456], ["Ca", 0.4624, 0.2978, 0.941], ["O", 0.6594, 0.3715, 0.5441], ["Ca", 0.448, 0.8402, 0.9483], ["Ca", 0.8629, 0.8624, 0.5676], ["Ca", 0.6306, 0.8217, 0.8951], ["Ca", 0.1921, 0.5915, 0.758], ["Ca", 0.0758, 0.5892, 0.9468], ["O", 0.7864, 0.4895, 0.7948], ["O", 0.731, 0.1404, 0.6564], ["O", 0.9366, 0.144, 0.6147], ["O", 0.7332, 0.932, 0.7537], ["Ca", 0.4908, 0.5954, 0.6161], ["O", 0.0523, 0.471, 0.6541], ["Ca", 0.0253, 0.2577, 0.9331], ["O", 0.852, 0.172, 0.9632], ["O", 0.1914, 0.8426, 0.5458], ["Ca", 0.1888, 0.9307, 0.6222], ["O", 0.3173, 0.1556, 0.9686], ["Al", 0.3968, 0.8196, 0.6065], ["O", 0.1006, 0.1696, 0.7625], ["O", 0.6345, 0.9716, 0.9219], ["Ca", 0.4727, 0.49, 0.7231], ["O", 0.725, 0.3311, 0.7451], ["O", 0.8919, 0.2118, 0.7856], ["O", 0.6727, 0.352, 0.9628], ["O", 0.7906, 0.9207, 0.6689], ["O", 0.8569, 0.1311, 0.7065], ["O", 0.8506, 0.6779, 0.5475], ["O", 0.0103, 0.949, 0.7086], ["O", 0.1875, 0.7056, 0.7226], ["Ca", 0.6811, 0.6062, 0.8203], ["Ca", 0.0308, 0.7714, 0.7228], ["Ca", 0.6134, 0.5333, 0.5573], ["O", 0.6003, 0.7995, 0.9673], ["Ca", 0.3675, 0.0115, 0.5661], ["O", 0.9455, 0.8025, 0.6018], ["O", 0.1645, 0.3209, 0.9676], ["O", 0.674, 0.6037, 0.8603], ["O", 0.4124, 0.6456, 0.8832], ["O", 0.6299, 0.6644, 0.7012], ["Ca", 0.1579, 0.6809, 0.6768], ["Al", 0.5867, 0.8751, 0.5629], ["Al", 0.0529, 0.2939, 0.7705], ["Ca", 0.9453, 0.1683, 0.5741], ["Ca", 0.7842, 0.5878, 0.6156], ["O", 0.5834, 0.4832, 0.5957], ["O", 0.9258, 0.6056, 0.6896], ["O", 0.1667, 0.3724, 0.5847], ["O", 0.2571, 0.9118, 0.663], ["O", 0.4902, 0.476, 0.9652], ["Ca", 0.8957, 0.0051, 0.7832], ["O", 0.1765, 0.4283, 0.7883], ["O", 0.5761, 0.9386, 0.6912], ["Ca", 0.7874, 0.929, 0.948], ["O", 0.8209, 0.7903, 0.7957], ["Ca", 0.3706, 0.4229, 0.7788], ["Ca", 0.6754, 0.1647, 0.945], ["Ca", 0.2066, 0.4185, 0.6715], ["O", 0.2867, 0.138, 0.5962], ["O", 0.0226, 0.0574, 0.5471], ["O", 0.3373, 0.4234, 0.6397], ["O", 0.2246, 0.2356, 0.9282]]}, "definitions": "The barrier for holes is the channel's valence edge less the insulator's, and that for electrons is the insulator's conduction edge less the channel's. By our own rule, the glass's valence edge passes over one filled level for every 20 anions, which in oxides usually puts it 0.2 to 0.7 eV under the highest, and with nitrogen can put it further. Its conduction edge passes over up to as many empty levels that are spread over fewer than ten atoms.", "run_times": ["r²SCAN and HSE06 on the channel's crystal (4 atoms): 11 s on 16 vCPUs (Intel Xeon).", "melt, quench and vibrations of the glass with PET-MAD, 6 runs (113 atoms): 914 to 3,038 s each on 4 vCPUs (AMD EPYC, Intel Xeon).", "r²SCAN relaxation of the glass in the DFT code, 6 runs (113 atoms): 83 to 1,224 s each on 16 vCPUs (AMD EPYC, Intel Xeon).", "levels of the glass in the DFT code, once with HSE06 and twice with dielectric-dependent PBE0, 6 runs (113 atoms): 298 to 519 s each on 16 vCPUs (AMD EPYC, Intel Xeon).", "melt and quench of the insulator on the channel with PET-MAD, 10 runs (296 atoms): 811 to 6,843 s each on 16 vCPUs (AMD EPYC, Intel Xeon).", "r²SCAN relaxation of the stack in the DFT code, 10 runs (386 atoms): 426 to 1,309 s each on 16 vCPUs (AMD EPYC, Intel Xeon)."]}